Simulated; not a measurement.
{"formula": "YAgTe2", "space_group": "P-42_1m", "property": "point defect", "of": {"defect": "interstitial Te"}, "method": {"name": "HSE06 supercell at one k-point, with the atoms held where r²SCAN+rVV10 left them after a search in PBEsol, and corrected for its size", "program": "VASP 6.6.1, with our DFT code for the band gap and the permittivities, and pydefect 0.10.1 for the correction", "known_error": "This sort of defect wasn't checked systematically, but donors' levels deeper than 0.1 eV were 0.3 eV from measured ones on average, and anion vacancies' 0.5 eV."}, "notes": ["Charges from +4 to −2 were calculated, in a supercell of 48 atoms whose images lie 10.1 Å apart. There, at one mean-value k-point, away from Γ, VASP relaxed 23 defect structures with PBEsol, and then, with r²SCAN+rVV10, the best at each charge that the defect held. A relaxation stops, often at its first step in the second functional, once it is predicted to gain under 4 meV more in the first or 8 meV in the second, and that gain is counted. One that runs out of steps may have up to 50 meV left. The size correction (after Kumagai and Oba) uses a static permittivity of 16.3 to 17.8 by axis.", "The remaining notes are on the crystal's structure and ground state.", "r²SCAN+rVV10 puts Cu's and Ag's filled d levels too high, so such a compound's gap is typically 0.6 to 1.1 eV too narrow, and can close."], "caution": "Some of these results are doubtful; see the notes after them.", "structure": {"cell": {"a": 7.114, "c": 4.633}, "sites": [["Ag", "2a", 0, 0, 0], ["Y", "2c", 0, 0.5, 0.2001], ["Te", "4e", 0.2026, 0.7026, 0.7129]], "relaxed_in": "r²SCAN+rVV10", "starting_structure": "a calculated one from the Materials Project"}, "values": {"host_band_gap_eV": 1.45, "stable_charges": [0, -1, -2], "transition_levels": [{"charges": "0/-1", "above_valence_band_eV": 1.3, "below_conduction_band_eV": 0.14}, {"charges": "-1/-2", "above_valence_band_eV": 1.33, "below_conduction_band_eV": 0.12}]}, "ground_state": {"method": "r²SCAN+rVV10", "program": "our DFT code", "energy_above_hull_meV_per_atom": 2, "magnetic_order": "none"}, "notes_on_the_results": {"notes": ["VASP then ran HSE06 on six of the defect's structures and on the perfect cell, with the atoms held. Those are the states that were stable in r²SCAN or might become so, and the hybrid hasn't tested any other charge. The valence-band top is the perfect cell's highest level, moved by r²SCAN's step from its k-point to the true top, and the gap of 1.4 eV is HSE06's by our DFT code. These values leave out spin–orbit coupling, which narrows the ground state's gap by 0.03 eV.", "As the Fermi level rises through the gap, the defect's charge goes from 0 to −1, then −2. (0/−1) lies 1.30 eV above the valence-band top and 0.14 eV below the conduction-band bottom. (−1/−2) lies 1.33 eV above the valence-band top and 0.12 eV below the conduction-band bottom. No positive state was found to be stable in the gap (though the crossing (+2/0) lies only 0.05 eV inside the valence band).", "Counting from the valence-band top, the study from r²SCAN+rVV10's energies, in the same gap, has (0/−1) at 1.12 eV; (−1/−2) at 1.42 eV.", "At a charge of −2, it has 2 Ag at 2.63 to 3.12 Å, 3 Y at 3.04 to 3.08 Å and 1 Te at 3.18 Å, and one Te atom has moved 1.2 Å away from it. At a charge of −1, with one unpaired electron and 42% of the atoms' spin on two Te, it has 1 Ag at 2.72 Å, 1 Te at 2.99 Å and 3 Y at 3.03 to 3.28 Å, and one Ag atom has moved 2.1 Å away from it. At a charge of 0, it has 1 Te at 2.77 Å, 1 Ag at 2.88 Å and 2 Y at 3.02 Å, and one Ag atom has moved 1.7 Å away from it.", "That near the conduction-band bottom, and at so high a charge, (−1/−2) may not lie in the gap at all, given the error of the correction for the cell's size.", "Each charge's spin was chosen at a k-point that splits degenerate levels, and in PBEsol unless another came close there, so a higher one may be the true one. Only its likeliest places were calculated, so a lower one may have been missed. At a charge of −1 it has pushed one Ag so far that it may have taken that atom's site, and left that atom as the interstitial. The two may then cost less apart. Only the nearest neighbours are listed, so longer bonds may be left out.", "The charge −1 is stable by only 0.02 eV, which is within this method's error, so it may not be stable at all.", "The remaining notes are on the crystal's structure and ground state.", "Only estimates put some other structures of this formula higher, so one may still be lower. They rest on stored DFT results in our DFT code's r²SCAN, shifted by a fit to the scale of our DFT code's r²SCAN+rVV10. Only the shift depends on structures that a learned potential relaxed."]}, "run_times": {"this_property": ["Our DFT code, r²SCAN single point, 2 runs (8 atoms): 10 s (48 k-points) and 25 s (160 k-points) on 4 vCPUs.", "Our DFT code, r²SCAN single point with band energies, 5 runs (8 atoms): from 9 s (48 k-points, bands at 6 k-points) to 16 s (48 k-points, bands at 46 k-points) on 4 vCPUs, summing to 64 s.", "Our DFT code, HSE06 single point with band energies (8 atoms, 64 k-points, bands at 2 k-points): 65 s on 16 vCPUs (AMD EPYC).", "Our DFT code, r²SCAN DFPT Γ-point phonons, permittivity and Born charges with their ground state (8 atoms, 90 k-points, further k-points of its own for the field's response): 65 s on 16 vCPUs (AMD EPYC).", "pydefect, finite-size charge corrections, 33 runs: 2 to 3 s each on 4 vCPUs, summing to 67 s.", "Its runs, timed or not, include those on the perfect crystal, and the semilocal search for the defect's structures."]}}